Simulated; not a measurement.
{"formula": "PdTe2", "space_group": "P-3m1", "property": "vacancy", "of": {"defect": "Te vacancy", "charge": 0}, "method": {"name": "r²SCAN+rVV10 supercell, relaxed in a fixed cell", "program": "dft", "known_error": "In 25 pure metals the vacancy's energy was 0.3 eV from the measured one on average and up to 1.1 eV off; no alloy or metallic compound was checked, and of magnetic compounds only two oxides, whose O vacancies were 0.3 and 0.9 eV too high."}, "notes": ["It is in a supercell of 54 atoms that repeats every 12.2 Å.", "In the compound the chemical potential of Te is at most its element's, and wherever it is lower, the vacancy costs less by as much.", "The values leave out spin–orbit coupling."], "values": {"formation_energy_with_its_atom_put_in_its_element_eV": 1.4, "the_same_with_no_atom_moved_eV": 1.62, "element_as": "trigonal Te (space group P3_121)", "change_of_net_moment_muB": 0.0}, "structure": {"cell": {"a": 4.052, "c": 5.161}, "sites": [["Pd", "1a", 0, 0, 0], ["Te", "2d", "1/3", "2/3", 0.2658]], "relaxed_in": "r²SCAN+rVV10", "starting_structure": "a measured one from the Crystallography Open Database"}, "ground_state": {"method": "r²SCAN+rVV10", "program": "dft", "energy_above_hull_meV_per_atom": 0, "magnetic_order": "none"}, "notes_on_the_results": {"notes": ["Relaxing moves the nearest atoms: 3 Pd by 0.02 Å outwards on average.", "A learned potential (PET-OMat) gave DFT its first guess, and found no other low minimum by pushing the atoms around this vacancy."]}, "run_times": {"this_property": ["The learned potential PET-OMat, relaxations of a supercell with a vacancy (53 atoms, 1 defect position): 25 s on 16 vCPUs (AMD EPYC).", "r²SCAN+rVV10 relaxation in a fixed cell, 2 runs (16 k-points): 41 s (53 atoms, 4 steps) and 83 s (54 atoms, 5 steps) on 16 vCPUs (AMD EPYC).", "r²SCAN+rVV10 single point, 4 runs (53 atoms): from 26 s (16 k-points) to 1.7 min (5×5×5 k-mesh) on 16 vCPUs (AMD EPYC), summing to 3.9 min.", "r²SCAN+rVV10 single point, 2 runs (3 atoms): 6 s (288 k-points) and 11 s (2,250 k-points) on 4 vCPUs (AMD EPYC).", "Together these used 1.7 vCPU-hours.", "Its runs, timed or not, include those on the perfect crystal, but not any shared ones behind its element's energy."]}}